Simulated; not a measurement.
{"formula": "RhIrB", "space_group": "Fdd2", "property": "relaxed structure and formation energy", "method": {"name": "r²SCAN", "program": "dft", "known_error": "On alloys and other crystals with few anions or none in our tests, it missed measured formation enthalpies by 0.05 eV per atom and volumes by 1.5% on average. Its competing phases and elements may have used any of our builds. Put on one zero, their energies agreed within 0.13 meV per atom in nine of ten, but about one magnetic run in fifty ended in another state."}, "notes": ["A learned potential took the relaxation's first steps, and DFT finished it. No distortion of lower symmetry was looked for, except any that an order of spins or orbitals brings, so the crystal may be unstable against one.", "The values with spin–orbit coupling rest on a further run, with no atom moved and the spins started along c. All the others leave it out.", "The hull is built from a list of measured and predicted phases of these elements, in the same method. Most of those were relaxed by a learned potential and then loosely by DFT, which in a few left the potential's cell as it was.", "In our tests the cohesive energies of 22 transition metals missed by 0.4 eV per atom on average, and a compound carries its elements' errors in proportion.", "The states at the Fermi level are averaged over about 0.1 eV.", "The formation energy is relative to fcc Rh, fcc Ir and α-rhombohedral B."], "caution": "Some of these results are doubtful; see the notes after them.", "structure": {"cell": {"a": 8.614, "b": 10.149, "c": 6.602}, "sites": [["Rh", "16b", 0.072, 0.1144, 0], ["Ir", "16b", 0.0182, 0.1316, 0.4243], ["B", "16b", 0.0503, 0.2285, 0.7033]], "relaxed_in": "r²SCAN", "before_relaxation": {"source": "a calculated one from the Alexandria database", "space_group": "Fdd2", "cell": {"a": 8.707, "b": 10.208, "c": 6.647}, "sites": [["Rh", "16b", 0.0749, 0.1139, 0], ["Ir", "16b", 0.0193, 0.1313, 0.4224], ["B", "16b", 0.0514, 0.228, 0.7023]]}}, "values": {"formation_energy_eV_per_atom": -0.251, "energy_above_hull_meV_per_atom": 39, "cohesive_energy_eV_per_atom": 6.5, "band_gap_eV": 0.0, "states_at_fermi_level_per_eV_per_atom": 0.89, "unenhanced_sommerfeld_coefficient_mJ_per_K2_per_mol_of_atoms": 2.1, "density_g_per_cm3": 14.08, "volume_Å3_per_atom": 12.03, "magnetic_order": "ferromagnetic", "kind_of_order_is_decided_in_this_method": false, "net_moment_μB_per_formula_unit": 0.26, "formation_energy_with_spin_orbit_eV_per_atom": -0.243, "band_gap_with_spin_orbit_eV": 0.0, "states_at_fermi_level_with_spin_orbit_per_eV_per_atom": 0.94, "dimensions_of_bonding": 3, "is_polar": true, "nearest_neighbours_Å": {"Ir–B": 2.11, "Rh–B": 2.2}, "neighbours": {"Rh": "3 B (1 at 2.20, 1 at 2.28 and 1 at 2.34 Å), 3 Rh (1 at 2.63 and 2 at 2.72 Å) and 5 Ir at 2.74 to 2.97 Å", "Ir": "4 B at 2.11 to 2.21 Å, 3 Ir (1 at 2.69 and 2 at 2.72 Å) and 5 Rh at 2.74 to 2.97 Å", "B": "4 Ir at 2.11 to 2.21 Å and 3 Rh (1 at 2.20, 1 at 2.28 and 1 at 2.34 Å)"}, "lowest_mixture_of_other_formulas": [{"formula": "RhB", "space_group": "P6_3/mmc", "share_of_atoms": 0.667, "formation_energy_eV_per_atom": -0.435, "structure_is_from": "the Materials Project"}, {"formula": "Ir", "share_of_atoms": 0.333}], "energy_above_that_mixture_meV_per_atom": 39}, "notes_on_the_results": {"notes": ["Another structure of this formula, one from Alexandria in space group Pnma, lies 25 meV per atom below the crystal. That structure has a formation energy of −0.276 eV per atom and 11.8 Å³ per atom, and is listed with 12 atoms in its primitive cell. On its own mesh of k-points, that structure's gap is zero in r²SCAN.", "The magnetic order is undecided, since the lowest states are too close to rank with confidence. DFT often gives a metal weak moments that the real one lacks, so this one's may not be real.", "Spin–orbit coupling takes its largest spin moment from 0.24 to 0.08 μB."]}, "run_times": {"relaxation_and_ground_state": ["The learned potential PET-MAD, first guess at the structure, which DFT may not use (12 atoms): 11 s on 4 vCPUs (AMD EPYC).", "r²SCAN single point, 4 runs (12 atoms): from 22 s (245 k-points, light settings) to 75 s (245 k-points, spin-polarised, light settings) on 4 vCPUs (Intel Xeon), summing to 3.0 min.", "r²SCAN single point, 8 runs (12 atoms): from 19 s (245 k-points, spin-polarised, light settings) to 63 s (9×9×9 k-mesh, spin-polarised) on 16 vCPUs (Intel Xeon), summing to 3.8 min.", "r²SCAN relaxation (12 atoms, 288 k-points, spin-polarised, 6 steps): 49 s on 16 vCPUs (Intel Xeon).", "r²SCAN single point with band energies (12 atoms, 9×9×9 k-mesh, bands at 254 k-points, spin-polarised): 1.8 min on 16 vCPUs (Intel Xeon).", "r²SCAN single point with density of states (12 atoms, 189 k-points, 1,512-point k-mesh for the density of states, spin-polarised): 36 s on 16 vCPUs (Intel Xeon).", "r²SCAN+SOC single point with density of states (12 atoms, 189 k-points, 1,512-point k-mesh for the density of states): 2.1 min on 16 vCPUs (Intel Xeon).", "Together these used 2.6 vCPU-hours."]}}